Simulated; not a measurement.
{"material": "amorphous Al₆₁Te₃₉ oxide", "family": "optical oxide films and glasses", "design": {"base": "Al", "second": "Te", "second_percent": 39, "third": null, "third_percent": 0, "fourth": null, "fourth_percent": 0}, "nominal_atomic_percent": {"Al": 22.63, "O": 62.89, "Te": 14.47}, "method": "One cell of this glass, which learned potentials quenched from the melt and DFT then relaxed. One cell's values scatter about the glass's. Springs kept the hot anions from pairing. So fast a quench leaves more disorder than a real glass has, and the composition may really crystallise or unmix. VASP then calculated the cells in r²SCAN+rVV10 at one k-point, without spin. A cell counts as relaxed if no force is over 0.15 eV/Å. A learned potential proposes how the ions follow a strain or a field, and directions in which it slides are pinned. That can leave one cell's modulus a fifth too high. The moduli are Voigt's averages, an upper bound. Neighbours are counted within 1.32 times the cation's usual distance to its three nearest anions, and their means are over the cations. The mean bond length averages each kind of bond's median. The formation energy is from the elements' crystals and molecules, whose runs had their own cutoff and k-meshes, with no correction. The electrons' responses are plain r²SCAN's. The spectrum is of independent electrons on a finer mesh, with the empty bands raised by HSE06's shift. Tauc's line is fitted where α is 30,000 to 200,000 per cm, and no gap is given where it ends well below the cells' lowest transitions. The index is at 633 nm, from ε∞ in a finite field, with that spectrum's dispersion.", "check_against_measurements": {"summary": "Against measurements on dense films and bulk glasses of oxides and oxynitrides, this method's mean error, and its root-mean-square error in a change, were: density 1% low and 5% (45 cases); Young's modulus 18% low and 21% (29 cases); index 1% high and 3% (34 cases); dielectric constant κ 3% low and 37% (76 cases); Tauc gap 13% low and 23% (31 cases, and 1 with no value). Over amorphous materials of all sorts, they were 1% high and 2% for 50 bond lengths, and 1% high and 13% for 53 coordination numbers. No formation energy or thermal conductivity was compared.", "properties": {"density": {"bar": "met", "least_change_taken_as_resolved": "12%"}, "Young's modulus": {"bar": "missed, with an error in a change of 21% (23% among films), against a bar of 11% and 64% for predicting no change", "least_change_taken_as_resolved": "26%"}, "refractive index": {"bar": "missed, with an error in a change of 4.1% among films, against a bar of 3.5% and 19% for predicting no change", "least_change_taken_as_resolved": "7%"}, "dielectric constant κ": {"bar": "missed, with an error in a change of 37% (45% among films), against a bar of 15% and 90% for predicting no change", "least_change_taken_as_resolved": "57%"}, "Tauc gap": {"bar": "missed, with an error in a change of 23%, against a bar of 9% and 39% for predicting no change", "least_change_taken_as_resolved": "26%"}, "mean bond length": {"bar": "missed, with an error in a change of 2.7% among films, against a bar of 2% and 22% for predicting no change", "least_change_taken_as_resolved": "4%"}, "mean coordination number": {"bar": "missed, with an error in a change of 13% (15% among films), against a bar of 10% and 69% for predicting no change", "least_change_taken_as_resolved": "17%"}}}, "atoms_in_the_cell": {"Al": 22, "O": 61, "Te": 14}, "density_g_per_cm3": 4.496, "youngs_modulus_gpa": 97.957, "mean_coordination": 4.5, "mean_bond_length_angstrom": 1.87, "formation_energy_ev_per_atom": -2.309, "static_dielectric_constant": 11.775, "refractive_index": 1.915, "tauc_gap_ev": 4.206, "bulk_modulus_gpa": 65.789, "shear_modulus_gpa": 39.125, "electronic_dielectric_constant": 3.529, "hse06_gap_between_levels_at_gamma_ev": 4.349, "failures": [], "structure_from_the_learned_potential": {"cubic_cell_side_angstrom": 10.709, "positions_angstrom": {"Al": [[0.145, 8.617, 9.968], [3.173, 9.325, 6.677], [1.535, 10.578, 4.647], [7.07, 2.092, 1.695], [5.973, 9.191, 9.691], [3.464, 1.626, 5.573], [5.245, 10.118, 1.307], [8.872, 9.783, 8.594], [1.872, 6.378, 5.692], [6.796, 4.752, 0.124], [0.343, 8.334, 6.653], [5.718, 10.305, 6.656], [5.26, 7.103, 6.13], [4.559, 0.864, 3.305], [9.117, 6.208, 5.438], [8.539, 4.65, 2.949], [1.43, 0.953, 7.727], [8.422, 9.958, 0.998], [2.794, 10.136, 9.942], [7.272, 4.663, 7.47], [6.846, 6.965, 8.715], [3.896, 8.38, 3.692]], "O": [[10.477, 7.261, 0.36], [6.475, 6.367, 7.105], [10.325, 8.601, 8.263], [10.507, 0.852, 8.415], [4.098, 0.213, 6.357], [6.98, 3.022, 0.234], [5.047, 5.149, 0.237], [7.946, 2.974, 8.194], [2.628, 0.976, 0.067], [1.558, 5.07, 6.969], [7.487, 5.477, 1.611], [9.843, 1.822, 4.171], [6.343, 1.41, 6.82], [9.686, 4.693, 10.094], [1.709, 1.137, 6.011], [5.794, 10.454, 8.465], [5.382, 7.617, 4.441], [5.548, 3.921, 7.931], [1.533, 5.027, 4.412], [1.714, 8.955, 10.529], [4.412, 9.777, 10.523], [5.299, 5.389, 3.076], [8.526, 10.345, 6.955], [9.569, 4.488, 4.531], [2.398, 10.219, 8.186], [0.096, 6.868, 5.648], [5.279, 1.943, 4.504], [5.411, 7.48, 9.683], [6.936, 3.976, 5.774], [4.821, 8.623, 6.878], [9.9, 6.157, 2.691], [8.501, 7.939, 5.625], [7.333, 3.159, 3.131], [3.515, 3.298, 6.045], [9.538, 9.764, 10.361], [9.546, 3.647, 1.807], [3.907, 5.901, 6.207], [2.914, 6.856, 4.004], [8.296, 0.816, 1.763], [7.327, 5.41, 9.29], [6.651, 10.031, 5.164], [8.987, 8.794, 2.224], [4.577, 9.844, 2.896], [1.587, 4.836, 9.697], [5.506, 1.15, 1.811], [4.48, 7.659, 1.754], [8.005, 0.729, 9.248], [0.877, 2.807, 0.351], [8.918, 5.399, 7.032], [6.752, 9.55, 0.606], [2.772, 5.468, 1.628], [0.213, 9.717, 5.614], [2.804, 9.295, 4.807], [2.98, 1.141, 3.932], [1.106, 2.933, 3.092], [2.064, 7.87, 6.815], [10.555, 3.377, 7.99], [7.542, 8.557, 8.905], [7.745, 5.921, 4.123], [2.368, 2.311, 8.468], [0.708, 10.607, 3.074]], "Te": [[0.415, 3.421, 4.859], [0.199, 4.664, 0.831], [10.595, 7.792, 2.203], [3.735, 4.437, 7.501], [0.123, 5.268, 8.323], [3.909, 6.635, 0.242], [2.63, 2.797, 10.275], [10.556, 1.48, 2.428], [9.49, 2.281, 9.265], [8.584, 9.763, 5.181], [3.374, 5.031, 3.382], [7.118, 2.323, 5.006], [6.375, 1.719, 8.695], [6.557, 6.817, 2.901]]}}, "structure_relaxed_by_dft": {"cubic_cell_side_angstrom": 10.742, "positions_angstrom": {"Al": [[0.126, 8.649, 9.994], [3.182, 9.354, 6.7], [1.557, 10.599, 4.663], [7.105, 2.094, 1.703], [5.987, 9.221, 9.722], [3.472, 1.628, 5.592], [5.253, 10.156, 1.306], [8.89, 9.804, 8.614], [1.893, 6.388, 5.723], [6.822, 4.763, 0.133], [0.352, 8.356, 6.672], [5.73, 10.331, 6.676], [5.265, 7.125, 6.159], [4.584, 0.871, 3.318], [9.149, 6.222, 5.455], [8.578, 4.674, 2.954], [1.43, 0.95, 7.747], [8.441, 9.991, 0.999], [2.789, 10.171, 9.976], [7.288, 4.676, 7.492], [6.867, 6.981, 8.752], [3.916, 8.405, 3.7]], "O": [[10.474, 7.294, 0.351], [6.483, 6.391, 7.138], [10.361, 8.638, 8.283], [10.529, 0.869, 8.415], [4.112, 0.214, 6.379], [7.022, 3.036, 0.25], [5.077, 5.183, 0.26], [7.967, 2.971, 8.211], [2.611, 0.992, 0.039], [1.574, 5.085, 7.012], [7.495, 5.484, 1.637], [9.885, 1.856, 4.174], [6.366, 1.404, 6.841], [9.722, 4.688, 10.115], [1.721, 1.124, 6.029], [5.831, 10.48, 8.486], [5.39, 7.631, 4.467], [5.56, 3.957, 7.936], [1.553, 5.025, 4.448], [1.69, 9.005, 10.567], [4.417, 9.809, 10.55], [5.31, 5.404, 3.122], [8.561, 10.348, 6.966], [9.614, 4.508, 4.538], [2.408, 10.253, 8.209], [0.102, 6.871, 5.695], [5.317, 1.942, 4.518], [5.444, 7.504, 9.738], [6.945, 3.987, 5.787], [4.831, 8.65, 6.907], [9.9, 6.202, 2.713], [8.539, 7.959, 5.604], [7.377, 3.157, 3.151], [3.549, 3.297, 6.078], [9.547, 9.792, 10.382], [9.586, 3.675, 1.814], [3.91, 5.916, 6.23], [2.922, 6.875, 4.014], [8.33, 0.818, 1.767], [7.339, 5.42, 9.322], [6.68, 10.034, 5.202], [9.025, 8.825, 2.215], [4.586, 9.879, 2.901], [1.562, 4.819, 9.725], [5.534, 1.154, 1.823], [4.495, 7.676, 1.761], [8.046, 0.736, 9.244], [0.886, 2.833, 0.369], [8.93, 5.409, 7.045], [6.766, 9.607, 0.593], [2.776, 5.521, 1.622], [0.234, 9.732, 5.621], [2.834, 9.321, 4.826], [3.0, 1.138, 3.948], [1.11, 2.952, 3.116], [2.079, 7.895, 6.831], [10.566, 3.393, 8.003], [7.558, 8.579, 8.926], [7.761, 5.924, 4.141], [2.337, 2.323, 8.493], [0.718, 10.666, 3.097]], "Te": [[0.412, 3.434, 4.871], [0.191, 4.666, 0.814], [10.609, 7.804, 2.183], [3.756, 4.45, 7.515], [0.13, 5.27, 8.346], [3.946, 6.664, 0.241], [2.62, 2.807, 10.288], [10.608, 1.49, 2.448], [9.513, 2.289, 9.269], [8.599, 9.785, 5.198], [3.363, 5.065, 3.366], [7.14, 2.348, 5.013], [6.408, 1.696, 8.706], [6.571, 6.815, 2.936]]}}, "run_times": ["melt and quench on the learned potential PET-MAD-S 1.6 (with VASP's single points, to correct its pressure), 6 runs (97 atoms): 5,481 to 5,942 s each on 4 vCPUs (AMD EPYC).", "r²SCAN+rVV10 relaxation in VASP, 6 runs (97 atoms): 196 to 454 s each on 16 vCPUs (AMD EPYC, Intel Xeon).", "r²SCAN response to a field in VASP, 4 runs (97 atoms): 497 to 1,188 s each on 16 vCPUs (AMD EPYC, Intel Xeon).", "r²SCAN+rVV10 force constants in VASP, 4 runs (97 atoms): 292 to 461 s each on 16 vCPUs (AMD EPYC).", "r²SCAN+rVV10 elastic constants in VASP, 6 runs (97 atoms): 511 to 1,078 s each on 16 vCPUs (AMD EPYC, Intel Xeon).", "HSE06 levels in VASP, 4 runs (97 atoms): 82 to 166 s each on 16 vCPUs (AMD EPYC, Intel Xeon).", "r²SCAN optical spectrum in VASP, 4 runs (97 atoms): 422 to 561 s each on 16 vCPUs (AMD EPYC)."]}